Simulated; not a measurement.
{"formula": "MnFeRuGe", "space_group": "F-43m", "property": "magnetic moments under pressure", "method": {"name": "r²SCAN, from cells of slightly less and more volume with the shape and atoms relaxed, at 0 K", "program": "dft", "known_error": "In our tests of r²SCAN on three strongly magnetic metals, the net moment's fall with pressure was within 12% of the measured one in two of them, but three times too small in YFe₂, and in 29 crystals whose d ln m/d ln V was 1 or more, another meta-GGA found no magnetic order in half, and typically differed by a factor of two in the rest."}, "notes": ["The remaining notes are on the crystal's structure and ground state.", "r²SCAN puts the magnetic metals Cr, Fe and Co too low in energy beside many of their compounds, so one that has been made can seem unstable, most of all where that element is among its competing phases.", "r²SCAN can give a metal moments that are too large, or that the real one lacks, and can choose the wrong order."], "caution": "The crystal's structure or ground state is in some doubt; see the notes after the results.", "values": {"log_moment_slope_with_log_volume": 1.76, "hydrostatic_bulk_modulus_GPa": 156}, "structure": {"cell": {"a": 5.892}, "sites": [["Mn", "4a", 0, 0, 0], ["Fe", "4c", 0.25, 0.25, 0.25], ["Ru", "4d", 0.75, 0.75, 0.75], ["Ge", "4b", 0.5, 0.5, 0.5]], "relaxed_in": "r²SCAN", "starting_structure": "a calculated one from the Open Quantum Materials Database"}, "ground_state": {"method": "r²SCAN", "program": "dft", "energy_above_hull_meV_per_atom": 92, "magnetic_order": "antiferromagnetic"}, "notes_on_the_results": {"notes": ["With 2% less and more volume (steps of 0.02 in ln V), and the shape and atoms relaxed, in the same magnetic order, the pressure changes by +3.27 and −2.96 GPa, which is a bulk modulus of 156 GPa.", "The integral of the spin density's size, which is 1.47 μB per atom, changes by −3.66% when squeezed and by +3.36% when stretched, so d ln m/d ln V is 1.76.", "The remaining notes are on the crystal's structure and ground state.", "In its magnetic order, a distortion strains the crystal by up to 1.3% and shifts atoms by up to 0.04 Å, which is averaged out in the structure that is given."]}, "run_times": {"this_property": ["r²SCAN relaxation in a fixed cell, 5 runs (8 atoms, 864 k-points, spin-polarised): from 8 s (1 step) to 36 s (4 steps) on 16 vCPUs, summing to 1.9 min."]}}